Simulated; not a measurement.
{"formula": "Ba4Ta2O9", "space_group": "P6_3/m", "property": "refractive index and optical absorption", "method": {"name": "r²SCAN by independent particles, moved to HSE06's gap, without excitons, local fields, phonons or spin–orbit coupling", "program": "dft", "known_error": "In our tests on 54 crystals with direct gaps over 1.2 eV, it missed the refractive index measured below the gap by 3% on average, while Abbe numbers were about a quarter too high, and absorption near the edge was often only half the measured."}, "notes": ["The onsets share the error of HSE06's gap. In our tests on 35 oxides of early transition metals to which it gave over 4 eV, HSE06's gap was always wider than the measured one, mostly an edge of absorption, by 1.0 eV on average.", "The remaining notes are on the crystal's structure and ground state.", "In a wide-gap oxide of Ti, V, Nb, Ta, Mo or W, the gap in r²SCAN is typically 0 to 15% below the measured edge of absorption, by our tests."], "structure": {"cell": {"a": 6.095, "c": 16.528}, "sites": [["Ba", "2a", 0, 0, 0.25], ["Ba", "2b", 0, 0, 0], ["Ba", "4f", "1/3", "2/3", 0.1336], ["Ta", "4f", "1/3", "2/3", 0.6596], ["O", "6h", 0.4738, 0.046, 0.25], ["O", "12i", 0.1089, 0.3562, 0.6084]], "relaxed_in": "r²SCAN", "starting_structure": "a calculated one from the Materials Project"}, "values": {"refractive_index_at_long_wavelengths": 1.9, "electronic_permittivity": 3.62, "refractive_index_at_589_nm": 1.94, "refractive_index_at_589_nm_by_polarisation": {"across c": 1.96, "along c": 1.89}, "birefringence_at_long_wavelengths": 0.064, "birefringence_at_589_nm": 0.068, "abbe_number": 40, "onset_of_direct_absorption_at_1_per_μm_eV": 5.74, "onset_above_band_gap_eV": 0.15, "onset_of_direct_absorption_at_10_per_μm_eV": 6.22, "direct_absorption_at_589_nm_per_μm": 0, "efficiency_of_an_ideal_solar_cell_0.5_μm_thick_by_direct_absorption_percent": 0.0}, "ground_state": {"method": "r²SCAN", "program": "dft", "energy_above_hull_meV_per_atom": 0, "magnetic_order": "none"}, "notes_on_the_results": {"notes": ["Every transition is moved up by 1.03 eV, which makes the least direct gap 5.62 eV, as in HSE06. The band gap in HSE06 is 5.59 eV, and without phonons nothing is absorbed between the two.", "The transition across r²SCAN's least direct gap, at M, is weak: its Kane energy 2|p|²/m is 0.13 eV, as a mean over polarisations (0.20 across c and 0.00 along c). The first transition at that point whose mean Kane energy is 1 eV or more lies 1.02 eV higher.", "Some polarisation reaches 1 per μm at 5.70 eV, and at 5.95 eV all of them do, a spread of 0.25 eV. By axis, it is first reached at 5.70 eV across c and 5.95 eV along c.", "Up to 13 eV, the mean ε₂, smoothed, has peaks of 4.9 at 8.2 eV, 4.5 at 9.2 eV, 4.0 at 10.4 eV and 3.7 at 11.9 eV.", "The remaining notes are on the crystal's structure and ground state.", "The crystal's relaxation began in space group P2_1/c with 60 atoms in the primitive cell, and ended within 0.03 Å of the higher symmetry of space group P6_3/m."]}, "run_times": {"this_property": ["HSE06 single point with band energies (30 atoms, 18 k-points, bands at 1 k-point): 34 s on 16 vCPUs (AMD EPYC).", "r²SCAN single point with independent-particle optics, 2 runs (30 atoms, 50 k-points): 39 s (1 k-point for the optics, 124 empty bands) and 24 min (166 empty bands) on 4 vCPUs (AMD EPYC).", "Together these used 1.8 vCPU-hours."]}}